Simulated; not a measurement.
{"formula": "Ba2Pd6GeBi", "space_group": "C2/m", "property": "relaxed structure and formation energy", "method": {"name": "r²SCAN", "program": "our DFT code", "known_error": "On alloys and other crystals with few anions or none in our tests, it missed measured formation enthalpies by 0.05 eV per atom and volumes by 1.5% on average. Its competing phases and elements may have used any of our builds. Put on one zero, their energies agreed within 0.13 meV per atom in nine of ten, but about one magnetic run in fifty ended in another state."}, "notes": ["A learned potential took the relaxation's first steps, and DFT finished it. No distortion of lower symmetry was looked for, except any that an order of spins or orbitals brings, so the crystal may be unstable against one.", "The values with spin–orbit coupling rest on a further run, with no atom moved. All the others leave it out. In our tests on six compounds, our DFT code and VASP differed by 0.01 eV per atom on average in the coupling's effect on the formation energy.", "The hull is built from a list of measured and predicted phases of these elements, in the same method. Most of those were relaxed by a learned potential and then loosely by DFT, which in a few left the potential's cell as it was.", "In our tests the cohesive energies of 22 transition metals missed by 0.4 eV per atom on average, and a compound carries its elements' errors in proportion.", "Without spin–orbit coupling, which lowers free atoms of Tl, Pb, Bi and Po, the cohesive energy is too high.", "The states at the Fermi level are averaged over about 0.1 eV.", "A label such as Pd1 counts that element's sites, in the structure's order.", "Our list of phases has no other structure of this formula, so none was compared."], "structure": {"cell": {"a": 12.269, "b": 5.762, "c": 8.576, "beta": 129.02}, "sites": [["Ba", "4i", 0.2558, 0, 0.7152], ["Pd", "4i", 0.2442, 0, 0.112], ["Pd", "8j", 0.0288, 0.2435, 0.7912], ["Ge", "2a", 0, 0, 0], ["Bi", "2d", 0, 0.5, 0.5]], "relaxed_in": "r²SCAN", "before_relaxation": {"source": "a calculated one from the Alexandria database", "space_group": "C2/m", "cell": {"a": 12.402, "b": 5.846, "c": 8.587, "beta": 128.78}, "sites": [["Ba", "4i", 0.2553, 0, 0.7143], ["Pd", "4i", 0.2444, 0, 0.1146], ["Pd", "8j", 0.0304, 0.2437, 0.7922], ["Ge", "2a", 0, 0, 0], ["Bi", "2d", 0, 0.5, 0.5]]}}, "values": {"formation_energy_eV_per_atom": -0.597, "energy_above_hull_meV_per_atom": 33, "cohesive_energy_eV_per_atom": 4.08, "band_gap_eV": 0.0, "states_at_fermi_level_per_eV_per_atom": 0.42, "unenhanced_sommerfeld_coefficient_mJ_per_K2_per_mol_of_atoms": 0.98, "density_g_per_cm3": 8.42, "volume_Å3_per_atom": 23.55, "magnetic_order": "none", "formation_energy_with_spin_orbit_eV_per_atom": -0.584, "band_gap_with_spin_orbit_eV": 0.0, "states_at_fermi_level_with_spin_orbit_per_eV_per_atom": 0.42, "dimensions_of_bonding": 3, "is_polar": false, "nearest_neighbours_Å": {"Pd–Ge": 2.47, "Pd–Bi": 2.73, "Ba–Pd": 3.24}, "neighbours": {"Ba": "11 Pd at 3.24 to 3.73 Å, 2 Ge at 3.75 Å and 2 Bi at 3.78 Å [1 more Bi at 4.40 Å]", "Pd1": "1 Ge at 2.51 Å, 4 Pd (2 at 2.71 and 2 at 2.78 Å), 1 Bi at 2.79 Å and 3 Ba (2 at 3.24 and 1 at 3.49 Å)", "Pd2": "1 Ge at 2.47 Å, 4 Pd at 2.71 to 2.96 Å, 1 Bi at 2.73 Å and 4 Ba at 3.33 to 3.73 Å", "Ge": "6 Pd (4 at 2.47 and 2 at 2.51 Å)", "Bi": "6 Pd (4 at 2.73 and 2 at 2.79 Å) and 4 Ba at 3.78 Å [2 more Ba at 4.40 Å]"}, "lowest_mixture_of_other_formulas": [{"formula": "BaPd3Ge", "space_group": "I4_1md", "share_of_atoms": 0.5, "formation_energy_eV_per_atom": -0.681, "structure_is_by_analogy": true}, {"formula": "BaPd3Bi", "space_group": "I4_1md", "share_of_atoms": 0.5, "formation_energy_eV_per_atom": -0.578, "structure_is_by_analogy": true}], "energy_above_that_mixture_meV_per_atom": 33}, "notes_on_the_results": {"notes": ["The formation energy is relative to bcc Ba, fcc Pd (ferromagnetic in r²SCAN, unlike the real metal; the moments lower that metal by about 10 meV per Pd atom), diamond Ge and rhombohedral Bi.", "No lower state came from starting with parallel spins."]}, "run_times": {"relaxation_and_ground_state": ["The learned potential PET-MAD, first guess at the structure, which DFT may not use (10 atoms): 15 s on 4 vCPUs (AMD EPYC).", "Our DFT code, r²SCAN single point, 2 runs (10 atoms): 12 s (45 k-points, spin-polarised) and 12 s (144 k-points, light settings) on 4 vCPUs (AMD EPYC).", "Our DFT code, r²SCAN single point, 3 runs (10 atoms): from 9 s (144 k-points, spin-polarised, light settings) to 13 s (384 k-points) on 16 vCPUs (AMD EPYC), summing to 34 s.", "Our DFT code, r²SCAN relaxation (10 atoms, 180 k-points, 5 steps): 14 s on 16 vCPUs (AMD EPYC).", "Our DFT code, r²SCAN single point with band energies (10 atoms, 200 k-points, bands at 300 k-points): 24 s on 16 vCPUs (AMD EPYC).", "Our DFT code, r²SCAN single point with density of states (10 atoms, 75 k-points, 600-point k-mesh for the density of states): 15 s on 16 vCPUs (AMD EPYC).", "Our DFT code, r²SCAN+SOC single point with density of states (10 atoms, 75 k-points, 600-point k-mesh for the density of states): 59 s on 16 vCPUs (AMD EPYC).", "Together these used 42 vCPU-minutes."]}}